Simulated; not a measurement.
{"formula": "Ni(NO3)2·4H2O", "space_group": "P-1", "property": "relaxed structure and formation energy", "method": {"name": "r²SCAN+U+rVV10 (U = 2.4 eV on Ni)", "program": "dft", "known_error": "On molecular and organic crystals with hydrogen in our tests, none with a Hubbard U, it put 14 formation energies 0.1 eV per atom below their measured enthalpies, and made volumes 5% too small, on average. Its competing phases and elements may have used any of our builds. Put on one zero, their energies agreed within 0.13 meV per atom in nine of ten, but about one magnetic run in fifty ended in another state."}, "notes": ["DFT took every step of the relaxation. No distortion of lower symmetry was looked for, except any that an order of spins or orbitals brings, so the crystal may be unstable against one.", "The hull is built from a list of measured and predicted phases of these elements, in the same method. Most of those were relaxed by a learned potential and then loosely by DFT, which in a few left the potential's cell as it was.", "The energies of the metals with a U, and of O₂, F₂ and Cl₂, each have a shift that is fitted to measured formation enthalpies.", "The formation energy leaves out zero-point energy, which matters with so much hydrogen.", "A label such as N1 counts that element's sites, in the structure's order.", "The formation energy is relative to N₂ molecules, H₂ molecules, Ni's fitted energy and O₂'s fitted energy.", "In our tests on oxides of divalent Mn or Ni, the gap in r²SCAN with a U was mostly too narrow, by up to 1.8 eV.", "r²SCAN+U+rVV10 can choose the wrong magnetic order, or give one to a crystal that really has none."], "caution": "Some of these results are doubtful; see the notes after them.", "structure": {"cell": {"a": 5.404, "b": 7.4, "c": 9.986, "alpha": 67.76, "beta": 78.6, "gamma": 78.42}, "sites": [["N", "2i", 0.1697, 0.2797, 0.0994], ["N", "2i", 0.3472, 0.2039, 0.4109], ["H", "2i", 0.0552, 0.7054, 0.4555], ["H", "2i", 0.2625, 0.3084, 0.7545], ["H", "2i", 0.2262, 0.7249, 0.2178], ["H", "2i", 0.2451, 0.6219, 0.1021], ["H", "2i", 0.2405, 0.8602, 0.4106], ["H", "2i", 0.3038, 0.9401, 0.7716], ["H", "2i", 0.2126, 0.5273, 0.7508], ["H", "2i", 0.4562, 0.9734, 0.8736], ["Ni", "1a", 0, 0, 0], ["Ni", "1h", 0.5, 0.5, 0.5], ["O", "2i", 0.0599, 0.666, 0.8746], ["O", "2i", 0.1588, 0.7327, 0.1318], ["O", "2i", 0.188, 0.1212, 0.391], ["O", "2i", 0.2275, 0.7325, 0.4063], ["O", "2i", 0.2397, 0.1199, 0.0696], ["O", "2i", 0.2637, 0.3305, 0.4753], ["O", "2i", 0.296, 0.0213, 0.8304], ["O", "2i", 0.3393, 0.3678, 0.1011], ["O", "2i", 0.3261, 0.4351, 0.7103], ["O", "2i", 0.4218, 0.8292, 0.626]], "relaxed_in": "r²SCAN+U+rVV10 (U = 2.4 eV on Ni)", "before_relaxation": {"source": "a calculated one from the Materials Project", "space_group": "P-1", "cell": {"a": 5.628, "b": 7.57, "c": 10.293, "alpha": 70.54, "beta": 81.07, "gamma": 79.33}, "sites": [["N", "2i", 0.1691, 0.2773, 0.1051], ["N", "2i", 0.3301, 0.1949, 0.4183], ["H", "2i", 0.0598, 0.7011, 0.4554], ["H", "2i", 0.196, 0.4382, 0.7422], ["H", "2i", 0.2131, 0.7307, 0.2137], ["H", "2i", 0.2313, 0.6272, 0.1], ["H", "2i", 0.2407, 0.85, 0.4094], ["H", "2i", 0.2939, 0.9232, 0.7894], ["H", "2i", 0.358, 0.5968, 0.7138], ["H", "2i", 0.445, 0.9766, 0.8803], ["Ni", "1a", 0, 0, 0], ["Ni", "1h", 0.5, 0.5, 0.5], ["O", "2i", 0.051, 0.6642, 0.8754], ["O", "2i", 0.1403, 0.7324, 0.1325], ["O", "2i", 0.1748, 0.105, 0.4072], ["O", "2i", 0.226, 0.7215, 0.4099], ["O", "2i", 0.2346, 0.1154, 0.08], ["O", "2i", 0.2597, 0.3242, 0.48], ["O", "2i", 0.2845, 0.0089, 0.8441], ["O", "2i", 0.3344, 0.3652, 0.1089], ["O", "2i", 0.3563, 0.4732, 0.7015], ["O", "2i", 0.4502, 0.8334, 0.6263]]}}, "values": {"formation_energy_eV_per_atom": -0.897, "energy_above_hull_meV_per_atom": 0, "band_gap_eV": 3.74, "gap_is_direct": false, "least_direct_gap_eV": 3.86, "density_g_per_cm3": 2.36, "volume_Å3_per_atom": 8.54, "magnetic_order": "ferromagnetic", "kind_of_order_is_decided_in_this_method": false, "net_moment_μB_per_formula_unit": 2.0, "dimensions_of_bonding": 0, "is_polar": false, "nearest_neighbours_Å": {"H–O": 0.97, "N–O": 1.23, "Ni–O": 2.04}, "neighbours": {"N1 and N2": "3 O at 1.23 to 1.29 Å", "H1, H2, H3, H4, H5, H6, H7 and H8": "1 O at 0.97 to 0.98 Å, facing 1 O at 1.76 to 1.95 Å (O–H···O 155 to 174°)", "Ni1 and Ni2": "6 O at 2.04 to 2.08 Å [NiO₆ octahedron, angles 82 to 98°]", "O1, O3, O8 and O10": "1 N at 1.23 to 1.24 Å", "O2, O4, O7 and O9": "2 H at 0.97 to 0.98 Å (104 to 109° apart) and 1 Ni at 2.04 to 2.08 Å", "O5 and O6": "1 N at 1.29 Å and 1 Ni at 2.06 to 2.07 Å (N–O–Ni 122 to 123°)"}, "lowest_mixture_of_other_formulas": [{"formula": "Ni(NO3)2·6H2O", "space_group": "P-1", "share_of_atoms": 0.643, "formation_energy_eV_per_atom": -0.944, "structure_is_from": "the Materials Project"}, {"formula": "Ni(NO3)2·2H2O", "space_group": "P2_1/c", "share_of_atoms": 0.357, "formation_energy_eV_per_atom": -0.811, "structure_is_from": "the Materials Project"}], "energy_above_that_mixture_meV_per_atom": -1}, "notes_on_the_results": {"notes": ["Another state ties with parallel spins, which are shown by convention.", "The lowest orders that were compared lie within 1 meV per magnetic atom of each other, so in this method the crystal would order only below about 10 K, if at all, unless other pairs of spins couple more strongly.", "Through its 3 O, each N shares a corner with 1 Ni. Through its 6 O, each Ni shares corners with 2 N.", "The strongest bonds, judged by their lengths, form separate NiN₂H₈O₁₀ groups, and the shortest contact between those is H–O at 1.76 Å. Between atoms other than H it is N–O at 2.71 Å.", "Started from a learned potential's guess instead, DFT ends with 8 of the 42 atoms over 0.15 Å from the places that are given, by up to 0.43 Å for O, in a cell that is strained by up to 3%. That is 41 meV lower for all 42 atoms together, though on another k-mesh.", "The relaxed crystal is itself among the listed phases, one from Alexandria.", "The magnetic order is undecided, since the lowest states are too close to rank with confidence.", "The gap depends on the order: in r²SCAN+U+rVV10 and on the same k-points, another state, with opposed spins and no net moment, has a gap that is 0.10 eV wider.", "Occupations of the d shells' natural orbitals, out of 1 for each spin, with U = 2.4 eV on Ni: Ni1, majority 1.00 × 4, 0.99 and minority 1.00, 0.99 × 2, 0.13, 0.12; Ni2, majority 1.00 × 5 and minority 1.00 × 2, 0.99, 0.13, 0.12.", "The band gap is indirect, from Γ to a point near k = (0.13, 0.43, 0.23). Both edges of the gap belong to the majority spin. The least direct gap within one spin lies at the zone-boundary point k = (0, 0.5, 0.5). Here k is in the reciprocal axes of the conventional cell."]}, "run_times": {"relaxation_and_ground_state": ["The learned potential PET-OMat, first guess at the structure, which DFT may not use (42 atoms): 29 s on 4 vCPUs (AMD EPYC).", "r²SCAN+U+rVV10 single point, 48 runs: from 7 s (42 atoms, 24 k-points, spin-polarised, light settings) to 23 s (84 atoms, 32 k-points, spin-polarised, light settings) on 16 vCPUs (AMD EPYC), summing to 9.1 min.", "r²SCAN+U+rVV10 relaxation, 14 runs (spin-polarised): from 12 s (42 atoms, 24 k-points, 2 steps) to 81 s (84 atoms, 12 k-points, 12 steps) on 16 vCPUs (AMD EPYC), summing to 9.1 min.", "r²SCAN+U+rVV10 single point with band energies, 3 runs (42 atoms, 120 k-points, spin-polarised): from 28 s (bands at 15 k-points) to 51 s (bands at 113 k-points) on 16 vCPUs (AMD EPYC), summing to 1.9 min.", "Together these used 5.4 vCPU-hours."]}}